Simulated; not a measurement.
{"step": "Al(CH3)F* → Al(CH3)* + F*", "face": "RuAl(110)", "about": "Part of a network of reactions for the thermal atomic layer deposition of RuAl on itself. The slab was cut from the crystal at rev-vdW-DF2's lattice (a = 2.993 Å), and is 6.3 Å thick, with its lowest 50% of atoms held and Al and Ru outermost. In rev-vdW-DF2 its surface energy is 42% above that of the lowest face that was tried, (100), at chemical potentials midway between those of the film's equilibria with its two neighbouring solids. In rev-vdW-DF2's tests of this slab with Cl, CO and an adatom, a finer k-mesh than the energies' moved an energy of adsorption by up to 0.007 eV (0.4%), a wider cell (where the site was the same) by 0.01 eV (0.6%), and more held layers by 0.05 eV (2.7%), where the percentages are of those energies' mean size. The clean slab has no moment in rev-vdW-DF2, but r²SCAN+rVV10 has a magnetic state that is 1 meV an atom lower, which isn't used.", "method": "Plane-wave PAW DFT in our DFT code. rev-vdW-DF2 made the structures and vibrations, from starts that learned potentials proposed, and r²SCAN+rVV10, optB88-vdW and RPBE are single points on those structures. optB88-vdW is close kin to rev-vdW-DF2, so their agreement shows little, and RPBE has no dispersion, so it binds large fragments too weakly. A star marks what is adsorbed. Each fragment is alone in its cell on a clean face, where a film that grows is crowded and rough. Energies are electronic, with no zero-point energy unless they say so. The slab is Al32Ru32, with its lowest 32 atoms held, in a cell of 1.01 nm² by 25 Å, with a dipole correction. Its k-mesh is 2×2 shifted for structures and 3×3 for energies, which are extrapolated from a Gaussian smearing of 0.2 eV. Each energy had a search for lower electronic states. rev-vdW-DF2's also tested for a magnet, and the other methods have spin only where it found one. Wavenumbers are with the slab held still, so by the reduced mass the stretch of a bond to one of its atoms is too low, by up to about half where that atom is much the lighter. Reactants and products are each at their lowest found, and apart, from runs that aren't among those timed here. Atoms count as bonded within 1.22 times the sum of their covalent radii plus 0.1 Å, and hollows of different stacking aren't told apart.", "search": "The learned potential PET-MAD began 18 scans and 40 guesses with the bonds half made, and refined the lowest, which it also tried at 24 other places. Another learned potential climbed from 32 copies of the lowest tops. DFT tried 2 of the lowest paths, and a lower one may exist. Moves between sites and conformers are taken to be faster than the step. One calculator jumped between all these structures, which is the likely cause of any warning on its trajectory's energy.", "known_errors": ["Against 15 barriers of small molecules on Ru, Rh, Ir and NiAl, derived from measurements (three are those of functionals that match molecular beams, one of them RPBE), the mean absolute error was 0.41 eV (46% of the mean size) in rev-vdW-DF2, 0.50 (55%) in r²SCAN+rVV10, 0.35 (39%) in optB88-vdW and 0.16 (18%) in RPBE. On average rev-vdW-DF2 put the 7 from the gas 0.56 eV (77%) too low, the 5 splittings on the surface 0.29 eV (31%) too low and the 3 recombinations 0.28 eV (22%) too high. In rev-vdW-DF2, 29 differences between them of over 0.2 eV (0.87 on average) were 58% off, and 86% had the right sign. So rev-vdW-DF2 missed our pass mark (0.2 eV and 25%, with differences under 50% off and 85% right in sign). RPBE met it. Trends between faces are barely tested. No measured case had a halogen, a precursor or a large ligand, or was on Mo or a silicide.", "In all 26 whole reactions that were checked against tabulated enthalpies (of metal halides, carbonyls and RuO₄), all four methods put the way from the gaseous precursor to the film too far uphill, by a mean 1.6 to 1.9 eV a molecule (47% to 57% of the mean size). Their spread doesn't show this error, and how it's shared among the steps is unknown.", "A random 162 steps were searched again on PET-MAD alone, about three times as hard and from another seed. In rev-vdW-DF2 its top was over 0.1 eV lower (about 14% of a typical barrier) in 24, and that much higher in 11. Only 10 of the lower ones were converged saddles that lead to the products, and those were at most 0.5 eV lower.", "As a test of the program alone, VASP made r²SCAN+rVV10 single points on the same structures for 1099 steps of smaller fragments without spin. Its barriers differed from our DFT code's by a mean 0.004 eV (0.6% of their mean size), and by at most 0.03."], "outcome": "The top is a saddle that was converged on DFT's forces, with a negative curvature along its mode. DFT relaxations from its two sides gave the structures before and after it. Those could stop at 0.05 eV/Å, so either may be a shelf and no true minimum.", "top_above_the_reactants_eV": {"rev-vdW-DF2": 0.46, "r²SCAN+rVV10": 0.5, "optB88-vdW": 0.4, "RPBE": 0.42, "range": "0.10 eV, 22% of their mean size (0.10 eV without RPBE)"}, "reaction_energy_eV": {"rev-vdW-DF2": 0.49, "r²SCAN+rVV10": 0.6, "optB88-vdW": 0.44, "RPBE": 0.49, "range": "0.16 eV, 32% of their mean size (0.16 eV without RPBE)", "signs": "agree"}, "rates": {"about": "By transition-state theory, at kT/h over the highest in free energy of the top and the two sides, with no tunnelling, diffusion or count of equivalent paths. Where two fragments meet, a constant is per site, and is to be multiplied by both coverages. The adsorbate's atoms vibrate harmonically on a rigid slab, with imaginary modes and those under 50 cm⁻¹ raised to that, which understates the entropy of what is loosely bound.", "°C": [200, 300, 400], "forward": {"rev-vdW-DF2_zero_point_change_to_the_top_eV": -0.03, "rev-vdW-DF2_prefactor_over_the_top_at_300_°C_per_s": "2.2e+13", "log10_rate_constant_per_s": {"rev-vdW-DF2": [8.6, 9.6, 10.2], "r²SCAN+rVV10": [7.4, 8.6, 9.5], "optB88-vdW": [9.1, 10.0, 10.6], "RPBE": [8.6, 9.6, 10.3], "range": [1.7, 1.4, 1.1], "range_without_RPBE": [1.7, 1.4, 1.1]}}, "backward": {"rev-vdW-DF2_zero_point_change_to_the_top_eV": 0.0, "rev-vdW-DF2_prefactor_over_the_top_at_300_°C_per_s": "5.3e+12", "log10_rate_constant_per_s": {"rev-vdW-DF2": [13.0, 13.0, 13.0], "r²SCAN+rVV10": [13.0, 13.1, 13.1], "optB88-vdW": [13.0, 13.1, 13.1], "RPBE": [13.0, 13.1, 13.1], "range": [0.0, 0.1, 0.1], "range_without_RPBE": [0.0, 0.1, 0.1]}}}, "in_rev-vdW-DF2": {"apart": {"Al(CH3)F*": "Al to 2 Al and 2 Ru; C to 1 Ru", "Al(CH3)*": "Al to 2 Al and 2 Ru", "F*": "F to 2 Al"}, "along_the_path": {"before": {"eV_against_the_top_on_the_structures_mesh": -0.41, "parting_Al1–F6_Å": 1.83, "bonded": "Al to 2 Al and 2 Ru; F to 1 Al"}, "top": {"eV_against_the_top_on_the_structures_mesh": 0.0, "parting_Al1–F6_Å": 2.81, "bonded": "Al to 2 Al and 2 Ru; F to 1 Al"}, "after": {"eV_against_the_top_on_the_structures_mesh": -0.01, "parting_Al1–F6_Å": 3.04, "bonded": "Al to 2 Al and 2 Ru; F to 1 Al"}}, "at_the_top": {"bonds_to_the_slab_Å": {"Al1–Ru(s)": [2.49, 2.49], "Al1–Al(s)": [2.76, 2.84], "F6–Al(s)": [1.78]}, "own_bonds_Å": {"Al1–C2": 1.96, "C2–H3": 1.1, "C2–H4": 1.1, "C2–H5": 1.1}, "bader_charge_e": 0.23, "bader_charges_e": {"Al1": 1.78, "C2": -0.72, "H3": 0.02, "H4": 0.01, "H5": 0.02, "F6": -0.87}, "work_function_eV": {"clean": 4.91, "with_it": 4.88}, "d_band_centre_of_the_bonded_atoms_when_clean_eV": -0.83, "largest_move_of_a_slab_atom_Å": 0.13, "wavenumbers_cm-1": "62i 41 60 63 67 165 167 237 442 621 630 640 1151 1389 1391 2936 3022 3025", "structure_Å": "Al1 0.00 0.00 1.90; C2 -0.05 0.03 3.86; H3 -0.18 -0.98 4.25; H4 -0.89 0.65 4.22; H5 0.89 0.45 4.26; F6 2.25 -1.65 1.65; Al(s) -1.69 1.21 -0.03; Al(s) 1.66 -1.17 0.04; Ru(s) 0.92 1.32 0.00; Ru(s) -0.93 -1.29 0.00"}}, "notes": ["In rev-vdW-DF2, r²SCAN+rVV10, optB88-vdW, RPBE the top lies below the reactants or the products, so the barrier is only the rise to the higher of those."], "run_times": ["a search for a fragment's poses with the learned potential PET-MAD (70 atoms): 354 s on 16 vCPUs (AMD EPYC).", "a search for a step's saddles with the learned potential PET-MAD (70 atoms): 530 s on 16 vCPUs (Intel Xeon).", "rev-vdW-DF2 search for a saddle and its ends in our DFT code, with the learned potential PET-MAD choosing the steps (70 atoms): 482 s on 16 vCPUs (AMD EPYC).", "rev-vdW-DF2 relaxation of a slab in our DFT code (64 atoms): 22 s on 16 vCPUs (AMD EPYC).", "rev-vdW-DF2 single point on a slab in our DFT code, with a search for lower electronic states, 3 runs (64 to 70 atoms): 15 to 723 s each on 16 vCPUs (AMD EPYC, Intel Xeon).", "r²SCAN+rVV10 single point on a slab in our DFT code, with a search for lower electronic states, 2 runs (64 to 70 atoms): 202 to 216 s each on 16 vCPUs (Intel Xeon).", "optB88-vdW single point on a slab in our DFT code, with a search for lower electronic states, 2 runs (64 to 70 atoms): 29 to 98 s each on 16 vCPUs (AMD EPYC, Intel Xeon).", "RPBE single point on a slab in our DFT code, with a search for lower electronic states, 2 runs (64 to 70 atoms): 24 to 28 s each on 16 vCPUs (AMD EPYC, Intel Xeon).", "searches for saddles and their ends with a learned potential, and not DFT (70 atoms): 16 s on one shared H100.", "rev-vdW-DF2 force constants of an adsorbate by finite differences in our DFT code (70 atoms): 1,576 s on 16 vCPUs (Intel Xeon)."]}